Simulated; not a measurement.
{"formula": "SnSi(PO4)2", "space_group": "C2/m", "property": "refractive index and optical absorption", "method": {"name": "r²SCAN by independent particles, moved to HSE06's gap, without excitons, local fields, phonons or spin–orbit coupling", "program": "dft", "known_error": "In our tests on 54 crystals with direct gaps over 1.2 eV, it missed the refractive index measured below the gap by 3% on average, while Abbe numbers were about a quarter too high, and absorption near the edge was often only half the measured."}, "notes": ["Coordinates of k are in the reciprocal axes of the conventional cell.", "The remaining notes are on the crystal's structure and ground state.", "The gap in r²SCAN is typically 20 to 30% too narrow, by our tests."], "caution": "Some of these results are doubtful; see the notes after them.", "values": {"refractive_index_at_long_wavelengths": 1.81, "electronic_permittivity": 3.27, "refractive_index_at_589_nm": 1.84, "refractive_index_at_589_nm_by_polarisation": {"along a": 1.82, "along b": 1.83, "along c": 1.86}, "birefringence_at_long_wavelengths": 0.035, "birefringence_at_589_nm": 0.035, "abbe_number": 39, "onset_of_direct_absorption_at_1_per_μm_eV": 5.66, "onset_above_band_gap_eV": 0.1, "onset_of_direct_absorption_at_10_per_μm_eV": 5.77, "direct_absorption_at_589_nm_per_μm": 0, "efficiency_of_an_ideal_solar_cell_0.5_μm_thick_by_direct_absorption_percent": 0.0}, "structure": {"cell": {"a": 7.768, "b": 4.988, "c": 7.259, "beta": 93.33}, "sites": [["Sn", "2a", 0, 0, 0], ["Si", "2c", 0, 0, 0.5], ["P", "4i", 0.3625, 0, 0.7018], ["O", "4i", 0.2191, 0, 0.5504], ["O", "4i", 0.3076, 0, 0.8981], ["O", "8j", 0.0237, 0.2477, 0.3245]], "relaxed_in": "r²SCAN", "starting_structure": "a calculated one from the Alexandria database"}, "ground_state": {"method": "r²SCAN", "program": "dft", "energy_above_hull_meV_per_atom": 48, "magnetic_order": "none"}, "notes_on_the_results": {"notes": ["Every transition is moved up by 0.84 eV, which makes the least direct gap 5.66 eV, as in HSE06. The band gap in HSE06 is 5.56 eV, and without phonons nothing is absorbed between the two.", "The transition across r²SCAN's least direct gap, at the zone-boundary point k = (0.5, 0.5, 0), is allowed: its Kane energy 2|p|²/m is 1.79 eV, as a mean over polarisations.", "Some polarisation reaches 1 per μm at 5.66 eV, and at 5.88 eV all of them do, a spread of 0.22 eV. The first polarisation lies along b and the last nearly perpendicular to the ab plane, 90° apart.", "Up to 13 eV, the mean ε₂, smoothed, has peaks of 3.2 at 6.1 eV, 4.9 at 7.6 eV, 2.4 at 8.7 eV and 3.5 at 12.4 eV.", "Spin–orbit coupling, which is left out, narrows the least direct gap by 0.06 eV, and may move the onsets by as much.", "The onsets share the error of HSE06's gap. In our tests on crystals other than halides to which it gave 4 to 6 eV, HSE06 missed 14 measured band gaps by 0.4 eV on average, nearly always too narrow, and 28 edges of absorption by as much, either way."]}, "run_times": {"this_property": ["HSE06 single point with band energies (12 atoms, 48 k-points, bands at 5 k-points): 15 s on 16 vCPUs (AMD EPYC).", "r²SCAN single point with independent-particle optics, 2 runs (12 atoms, 128 k-points): 17 s (1 k-point for the optics, 22 empty bands) and 4.3 min (33 empty bands) on 4 vCPUs (AMD EPYC).", "Together these used 22 vCPU-minutes."]}}